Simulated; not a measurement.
{"formula": "Gd6IrCl10", "space_group": "P-1", "property": "band gap", "method": {"name": "HSE06, without phonons or spin–orbit coupling, but for the values that name the coupling", "program": "dft", "known_error": "We have no test on such crystals, and in our tests on nine compounds of Pd, Pt or Ir without moments, none an oxide, fluoride or chloride, HSE06 missed the measured gap by 0.3 eV on average, either way."}, "notes": ["Whether the gap is direct is judged in the zone of the magnetic cell, which is twice as large as the crystal's primitive cell and folds its bands.", "That is with the moments along c, and is only an estimate, since a magnet's band edges may be other states in the two methods.", "The remaining notes are on the crystal's structure and ground state.", "r²SCAN+rVV10 can choose the wrong magnetic order, or give one to a crystal that really has none."], "caution": "The crystal's structure or ground state is in some doubt; see the notes after the results.", "structure": {"cell": {"a": 7.129, "b": 8.873, "c": 8.8, "alpha": 110.61, "beta": 108.24, "gamma": 96.95}, "sites": [["Gd", "2i", 0.018, 0.8925, 0.6861], ["Gd", "2i", 0.1398, 0.7463, 0.0539], ["Gd", "2i", 0.3911, 0.2057, 0.1618], ["Ir", "1a", 0, 0, 0], ["Cl", "2i", 0.0984, 0.836, 0.3745], ["Cl", "2i", 0.1868, 0.6339, 0.7316], ["Cl", "2i", 0.2565, 0.4568, 0.0771], ["Cl", "2i", 0.3789, 0.2895, 0.4809], ["Cl", "2i", 0.4412, 0.0765, 0.8267]], "relaxed_in": "r²SCAN+rVV10", "starting_structure": "a guess, made by putting other elements into another crystal's structure, and relaxing or resizing it with learned potentials"}, "values": {"band_gap_eV": 0.56, "gap_type": "indirect", "least_direct_gap_eV": 0.68, "band_gap_with_spin_orbit_eV": 0.54}, "ground_state": {"method": "r²SCAN+rVV10", "program": "dft", "energy_above_hull_meV_per_atom": 20, "band_gap_eV": 0.19, "band_gap_with_spin_orbit_eV": 0.18, "magnetic_order": "antiferromagnetic"}, "notes_on_the_results": {"notes": ["The gap with spin–orbit coupling is HSE06's, less the 0.02 eV that the coupling takes from the gap in r²SCAN+rVV10 on this structure.", "The coupling changes the ground state's gap by at most a third, and on average narrows its direct gaps by under a third of the least one, so the bands are taken not to be inverted by it.", "The remaining notes are on the crystal's structure and ground state.", "The ground state's band edges weren't searched for again with spin–orbit coupling, so its gap with that may be too wide."]}, "run_times": {"this_property": ["HSE06 single point with band energies, 3 runs (34 atoms, 6 k-points, spin-polarised): from 2.5 min (bands at 7 k-points) to 6.4 min (bands at 14 k-points) on 32 vCPUs (Intel Xeon), summing to 12 min.", "PBEsol+U single point, 2 runs (34 atoms, 4 k-points, spin-polarised): 21 to 24 s each on 4 vCPUs (Intel Xeon).", "PBEsol+U search for the lowest filling of the orbitals (34 atoms, 4 k-points, spin-polarised, light settings): 2.5 min on 4 vCPUs (Intel Xeon).", "Together these used 6.6 vCPU-hours."]}}